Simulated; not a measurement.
{"formula": "CdSn5Br12", "space_group": "C2/m", "property": "relaxed structure and formation energy", "method": {"name": "r²SCAN+rVV10", "program": "our DFT code", "known_error": "On layered crystals in our tests, it missed measured formation enthalpies by 0.08 eV per atom and volumes by 1.9% on average. Its competing phases and elements may have used any of our builds. Put on one zero, their energies agreed within 0.13 meV per atom in nine of ten, but about one magnetic run in fifty ended in another state."}, "notes": ["A learned potential took the relaxation's first steps, and DFT finished it. No distortion of lower symmetry was looked for, except any that an order of spins or orbitals brings, so the crystal may be unstable against one.", "The values with spin–orbit coupling rest on a further run, with no atom moved. All the others leave it out. In our tests on six compounds, our DFT code and VASP differed by 0.01 eV per atom on average in the coupling's effect on the formation energy.", "The hull is built from a list of measured and predicted phases of these elements, in the same method. Most of those were relaxed by a learned potential and then loosely by DFT, which in a few left the potential's cell as it was.", "A label such as Sn1 counts that element's sites, in the structure's order.", "The formation energy is relative to hcp Cd, grey Sn and solid Br₂.", "Our list of phases has no other structure of this formula, so none was compared.", "The gap of a halide in r²SCAN+rVV10 is typically 25 to 35% too narrow, by our tests."], "caution": "Some of these results are doubtful; see the notes after them.", "structure": {"cell": {"a": 7.374, "b": 12.772, "c": 12.827, "beta": 101.04}, "sites": [["Cd", "2a", 0, 0, 0], ["Sn", "2d", 0, 0.5, 0.5], ["Sn", "4g", 0, 0.3333, 0], ["Sn", "4h", 0, 0.1673, 0.5], ["Br", "4i", 0.121, 0, 0.3672], ["Br", "4i", 0.2699, 0, 0.8737], ["Br", "8j", 0.1983, 0.1562, 0.1265], ["Br", "8j", 0.1221, 0.3341, 0.364]], "relaxed_in": "r²SCAN+rVV10", "before_relaxation": {"source": "a calculated one from the Alexandria database", "space_group": "C2/m", "cell": {"a": 7.501, "b": 13.021, "c": 14.046, "beta": 90.01}, "sites": [["Cd", "2a", 0, 0, 0], ["Sn", "2d", 0, 0.5, 0.5], ["Sn", "4g", 0, 0.3332, 0], ["Sn", "4h", 0, 0.1668, 0.5], ["Br", "4i", 0.1662, 0, 0.38], ["Br", "4i", 0.3133, 0, 0.8867], ["Br", "8j", 0.1566, 0.1567, 0.1135], ["Br", "8j", 0.1666, 0.3333, 0.3794]]}}, "values": {"formation_energy_eV_per_atom": -0.821, "energy_above_hull_meV_per_atom": 48, "cohesive_energy_eV_per_atom": 2.85, "band_gap_eV": 2.4, "density_g_per_cm3": 4.66, "volume_Å3_per_atom": 32.94, "magnetic_order": "none", "formation_energy_with_spin_orbit_eV_per_atom": -0.81, "band_gap_with_spin_orbit_eV": 2.33, "dimensions_of_bonding": 2, "is_polar": false, "nearest_neighbours_Å": {"Cd–Br": 2.8, "Sn–Br": 2.97}, "neighbours": {"Cd": "6 Br at 2.80 Å [CdBr₆ octahedron]", "Sn1, Sn2 and Sn3": "6 Br at 2.97 to 3.00 Å [SnBr₆ octahedron, angles 82 to 94°]", "Br1 and Br4": "3 Sn at 2.97 to 3.00 Å", "Br2 and Br3": "1 Cd at 2.80 Å and 2 Sn at 3.00 Å"}, "lowest_mixture_of_other_formulas": [{"formula": "SnBr2", "space_group": "Pnma", "share_of_atoms": 0.833, "formation_energy_eV_per_atom": -0.832, "structure_is_from": "the Materials Project"}, {"formula": "CdBr2", "space_group": "P6_3mc", "share_of_atoms": 0.167, "formation_energy_eV_per_atom": -1.048, "structure_is_from": "the Materials Project"}], "energy_above_that_mixture_meV_per_atom": 48}, "notes_on_the_results": {"notes": ["Through its 6 Br, Cd shares edges with 6 Sn. Through their 6 Br, Sn1 and Sn3 each share edges with 6 Sn. Through its 6 Br, Sn2 shares edges with 3 Cd and 3 Sn.", "The strongest bonds, judged by their lengths, form layers, and the shortest contact between those is Br–Br at 3.80 Å.", "No moments survive from a start with parallel spins.", "Whether the band gap is direct is left open, since the calculated cell is nearly 3 copies of a smaller one, whose bands it folds together."]}, "run_times": {"relaxation_and_ground_state": ["The learned potential PET-MAD, first guess at the structure, which DFT may not use (18 atoms): 12 s on 4 vCPUs (Intel Xeon).", "Our DFT code, r²SCAN+rVV10 single point (18 atoms, 18 k-points, spin-polarised): 9 s on 16 vCPUs (Intel Xeon).", "Our DFT code, r²SCAN+rVV10 single point (18 atoms, 12 k-points): 8 s on 4 vCPUs (Intel Xeon).", "Our DFT code, r²SCAN+rVV10 relaxation, 3 runs (18 atoms): from 6 s (18 k-points, 2 steps) to 23 s (18 k-points, 8 steps) on 16 vCPUs (Intel Xeon), summing to 41 s.", "Our DFT code, r²SCAN+rVV10 single point with band energies, 2 runs (18 atoms, 18 k-points): 6 s (bands at 15 k-points) and 15 s (bands at 52 k-points) on 16 vCPUs (Intel Xeon).", "Our DFT code, r²SCAN+rVV10+SOC single point with band energies (18 atoms, 12 k-points, bands at 8 k-points): 20 s on 16 vCPUs (Intel Xeon).", "Together these used 26 vCPU-minutes."]}}